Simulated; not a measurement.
{"formula": "EuIn2As2", "space_group": "P6_3/mmc", "property": "relaxed structure and ground state", "method": {"name": "r²SCAN+D3", "program": "dft", "in_general": "The crystal is relaxed with density functional theory in a plane-wave PAW code, using r²SCAN+D3, with spin. That is r²SCAN, a meta-GGA functional, with the D3(BJ) correction for dispersion forces. DFT starts from a learned potential's guess (PET-MAD or PET-OMat) where that lies near the starting structure, and from the starting structure too where the guess goes far. A few collinear magnetic orders are tried wherever a moment survives, and the relaxation keeps the starting symmetry unless such an order lowers it. All this is at 0 K, for perfectly ordered crystals, without zero-point energy, spin–orbit coupling or a Hubbard U. D3 adds an attraction between pairs of atoms, whose strength goes by their elements and their numbers of neighbours. It is used with Becke–Johnson damping and without its three-body term. D4 has one, but its pair terms differ too, since they depend on charges and have other fitted numbers. In the binding between layers, chains or molecules, that difference outweighed the triples in about half of 38 crystals that we compared. For some elements the pairs' strength can change abruptly with the number of neighbours, which put steps of up to 75 meV per atom in the energies of their measured crystals as we scaled the cells. Such steps turned up with Cr, Mn, Fe, Co, Ni, Ge, Mo, Tc, Ru, Pd, In, Sn, W, Re, Tl and Pb, though seldom with some of them.", "caveats": ["r²SCAN can make the volume of a compound of divalent Eu 5% too small. It also binds trivalent Eu too weakly, by about 0.6 eV for each Eu atom beyond its usual error, in our test against measurement."]}, "notes": ["r²SCAN can make the volume of a compound of divalent Eu 5% too small. It also binds trivalent Eu too weakly, by about 0.6 eV for each Eu atom beyond its usual error, in our test against measurement.", "The dispersion term of r²SCAN+D3 can change abruptly with an atom's number of neighbours. As we scaled measured crystals' cells, this put steps of up to 5 meV per atom in the energies of some with In. We didn't check this crystal or its elements' references for such a step. One could make its cell and energy wrong."], "caution": "Some of these results are doubtful; see the notes after them.", "structure": {"cell": {"a": 4.214, "c": 17.763}, "sites": [["Eu", "2a", 0, 0, 0], ["In", "4f", "1/3", "2/3", 0.1718], ["As", "4f", "1/3", "2/3", 0.6055]], "relaxed_in": "r²SCAN+D3", "starting_structure": "a measured one from the Crystallography Open Database", "before_relaxation": {"space_group": "P6_3/mmc", "cell": {"a": 4.207, "c": 17.889}, "sites": [["Eu", "2a", 0, 0, 0], ["In", "4f", "1/3", "2/3", 0.1727], ["As", "4f", "1/3", "2/3", 0.6075]]}}, "values": {"volume_Å3_per_atom": 27.31, "density_g_per_cm3": 6.46, "formation_energy_eV_per_atom": -0.802, "band_gap_eV": 0.0, "magnetic_order": "ferromagnetic", "net_spin_moment_μB_per_formula_unit": 7.0, "largest_atomic_spin_moment_μB": 6.86}, "measured": ["Measured at 90 K: a = 4.207 Å and c = 17.889 Å (Goforth et al., Inorganic Chemistry, 2008; COD 4306483). The relaxed volume is 0.4% smaller. In the measured cell, the relaxed fractional coordinates put every atom within 0.04 Å of its measured place."], "notes_on_the_results": {"notes": ["Relaxed EuIn₂As₂: space group P6_3/mmc, 10 atoms in the primitive cell, 27.31 Å³ per atom, 6.46 g/cm³", "Neighbours: Eu has 6 As at 3.07 Å [EuAs₆ octahedron, angles 87 to 93°]. In has 3 As at 2.70 Å and 1 In at 2.78 Å [InAs₃, with angles of 102°]. As has 3 In at 2.70 Å and 3 Eu at 3.07 Å. The shortest Eu–In distance is 3.90 Å.", "Formation energy: −0.802 eV per atom, from distorted bcc Eu (space group Cmme, antiferromagnetic in r²SCAN+D3), fcc In (space group Fm-3m, not its usual form) and grey As (space group R-3m).", "Magnetism: undecided, since the lowest states are too close to rank with confidence. One has opposed spins and no net moment, and the results here are for another, which is ferromagnetic, with a net moment of 7.00 μB per formula unit (μ₀M = 0.597 T). The moments within atomic spheres, whose radii are about 0.4 of each atom's shortest bond and so grow with it, are Eu 6.86 μB.", "This is the lowest state found from eight collinear starts. On the structure relaxed from parallel spins, rougher runs with fewer k-points give the states these energies in meV per Eu, by the share of Eu–Eu pairs that are opposed: parallel, 0; none at 4.21 Å and half at 8.88 Å, +0.7; none at 4.21 Å and all at 8.88 Å, +0.9; 2/3 at 4.21 Å and all at 8.88 Å, +10.5. With the full k-points, and relaxed only where that promised a gain, the best other state of short period lies 0.7 meV per Eu higher. An order that turns over less often, as with two layers up and two down, or unevenly, as with one spin in four, lies closer to parallel spins, at +0.6 meV per Eu with the full k-points, but isn't counted as the best other state. The list leaves out further states, from +10.7 up.", "Band gap (r²SCAN+D3): none, as the valence and conduction bands overlap, by at least 0.32 eV. The density of states at the Fermi level, averaged over about 0.1 eV, is under 0.02 per eV per atom. It isn't a half-metal: the minority spin has a gap of 0.28 eV, but the Fermi level lies 0.25 eV above it. But r²SCAN puts europium's filled 4f states too high, which often closes a gap, and makes what is said of the two spins unreliable. The electrons here nearly fill whole bands, so the real crystal may well be a semiconductor."], "on_the_method": {"caveats": ["The density of states at the Fermi level, averaged over about 0.1 eV, is under 0.02 per eV per atom. It isn't a half-metal: the minority spin has a gap of 0.28 eV, but the Fermi level lies 0.25 eV above it. But r²SCAN puts europium's filled 4f states too high, which often closes a gap, and makes what is said of the two spins unreliable."]}}, "run_times": {"this_calculation": ["r²SCAN+D3 single point, 5 runs (10 atoms, spin-polarised): from 22 s (54 k-points) to 82 s (288 k-points, light settings) on 4 vCPUs (Intel Xeon), summing to 3.1 min.", "r²SCAN+D3 single point, 10 runs (spin-polarised): from 12 s (20 atoms, 100 k-points, light settings) to 1.8 min (40 atoms, 72 k-points, light settings) on 16 vCPUs, summing to 8.3 min.", "r²SCAN+D3 relaxation (10 atoms, 243 k-points, spin-polarised, 7 steps): 13 s on 16 vCPUs (AMD EPYC).", "r²SCAN+D3 single point with band energies, 4 runs (10 atoms, 576 k-points, spin-polarised): from 18 s (bands at 96 k-points) to 1.9 min (bands at 245 k-points) on 16 vCPUs, summing to 3.5 min.", "s-dftd3, D3 dispersion energies at several volumes (10 atoms): 2 s on 4 vCPUs (Intel Xeon).", "Together these used 3.4 vCPU-hours."]}}